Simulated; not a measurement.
{"material": "amorphous SiO₂/largely crystalline HfO₂ with an oxide layer of 50% Al and 50% Ge", "family": "dipole layers between amorphous silica and largely crystalline hafnia", "design": {"dopant": "Ge", "codopant": "Al", "share": 50}, "added_cations_1e14_per_cm2": {"Al": 3.63, "Ge": 3.63}, "method": "Learned potentials made this structure. NEP89 quenched the two films, and PET-MAD relaxed them, and then, with every mass set to 25 u, melted the middle of the stack at 5000 K, held it at 3200 K for 4.5 ps, cooled it to 1400 K in 9 ps and then to 100 K, and relaxed it. r²SCAN at 500 eV (PAW, Γ point, dipole correction) then relaxed it for up to 12 steps, towards 0.12 eV/Å. Atoms tagged 0 stayed where the potentials put them, and those tagged 2 moved as one body. The undoped stacks' and crystalline oxides' values were calculated beforehand in the DFT code, with the same PAW files. A threshold shift is the vacuum step of a blank, which is the same stack with a layer of HfO₂, less this stack's.", "check_against_measurements": "This method missed its check: for six elements, differences between mean shifts were 0.32 V off, where 0.25 was allowed and predicting no change gives 0.44. That supports a large change's direction, and not its size. The other quantities are unchecked. Measured with Al alone, in other stacks: +40 mV for each 10¹⁴/cm² (Suarez-Segovia et al., IEEE Electron Device Letters), and +0.12 V for 0.56 nm of its oxide (Zheng et al., IEEE Transactions on Electron Devices, 2022). No measured shift was compared for Ge.", "limits": "There is no silicon channel, gate metal or fixed charge, and the layer was put at the interface by hand. The potentials have no explicit long-range electrostatics. PET-MAD's energies favour large dipoles more than r²SCAN's do, so it probably exaggerates differences between layers. The slab's free faces can set its gap. The melt's height is fixed by an assumed volume for each oxide, which the added thickness mostly repeats.", "note": "This is one small glass. Its step scatters from glass to glass by 0.6 to 1.2 V, depending on the layer, so only the mean of many is a prediction. A state's shares are as the DFT code divides it among the atoms, and another division would give other shares.", "zero_of_the_shifts": "The blank only adds HfO₂ to HfO₂, which should shift nothing, yet its vacuum step lies 0.26 ± 0.05 V from that of the stack with no layer, for an unknown cause. So the zero of these shifts is unsure by about that much, and those from the blank were mostly more negative than the measured ones.", "threshold_shift_of_all_cells_V": {"mean": 0.237, "standard_error": 0.084, "cells": 124, "mean_from_the_stack_with_no_layer": 0.502}, "r2SCAN": {"vacuum_step_hafnia_less_silica_eV": -1.945, "slab_gap_eV": 4.247, "highest_filled_state_shares": {"Si": 0.0, "O": 0.96, "Hf": 0.03, "Al": 0.01, "Ge": 0.01}, "lowest_empty_state_shares": {"Si": 0.01, "O": 0.58, "Hf": 0.23, "Al": 0.02, "Ge": 0.16}, "threshold_shift_V": 0.166, "largest_force_left_eV_per_angstrom": 0.099, "dopants": {"Al": {"effective_coordination_number": 4.19, "oxygen_bond_angstrom": 1.781, "share_of_its_oxygens_on_Si": 0.19, "share_of_its_oxygens_on_Hf": 0.81}, "Ge": {"effective_coordination_number": 3.95, "oxygen_bond_angstrom": 1.758, "share_of_its_oxygens_on_Si": 0.07, "share_of_its_oxygens_on_Hf": 0.8}}, "Si_O_Si_bridges": 45, "oxygens_on_one_Si": 6, "O_O_bonds": 0}, "structure_from_the_learned_potentials": {"cell_angstrom": [10.5, 10.5, 29.0], "elements": "Si O O Si O O O O O O O O O O Si O O O O Si O Si O Si O O O Si O O Si O Si Si O O O O O Si O O Si Si Si Si Si O O O O O O Si Si O O O Si Si Si Si O O O O O O Si Si O O O O O Hf O O Hf Hf O O O Hf Hf O Hf O Hf O O Hf O O O O O O O O O O Hf Hf O Hf O Hf Hf Hf O O Hf O O O O O O O O Hf O O O O O O Hf O O Hf O Hf Hf O Hf O Hf Hf Hf O O O O O Al Ge O Ge Al Al Al O O O O O Ge O Ge O O O O O", "tags": "0110000011001011011111110101001001100110111010111110011011000011000001101222211212122212221112222212212111211111211122111211212112221111222121221111111111111111111111", "positions_angstrom": [[5.218, 5.362, 8.044], [1.294, 5.921, 11.608], [5.18, 7.393, 11.837], [4.324, 3.213, 6.156], [1.137, 1.319, 5.971], [6.629, 0.207, 6.174], [0.399, 10.289, 8.126], [4.559, 6.758, 7.486], [2.385, 4.283, 9.923], [1.968, 0.703, 12.667], [2.836, 3.386, 5.514], [2.194, 7.564, 6.701], [0.869, 7.984, 9.86], [7.838, 1.337, 8.291], [1.415, 3.118, 9.363], [9.568, 5.932, 10.104], [4.456, 1.588, 6.284], [9.166, 9.272, 9.952], [5.917, 10.158, 12.166], [9.03, 1.325, 12.226], [5.393, 5.561, 9.689], [4.498, 9.759, 9.425], [4.704, 1.942, 12.655], [5.236, 1.008, 11.486], [0.028, 6.51, 5.553], [9.333, 10.238, 12.419], [10.154, 7.907, 7.706], [0.221, 6.841, 10.85], [5.563, 3.87, 5.28], [4.366, 4.037, 7.578], [1.374, 2.044, 11.991], [4.326, 9.26, 6.333], [7.028, 4.199, 5.981], [9.271, 4.668, 9.113], [10.04, 7.742, 12.012], [3.38, 8.829, 8.698], [7.637, 2.713, 6.19], [5.755, 8.858, 9.91], [0.935, 0.249, 15.236], [1.472, 2.885, 6.25], [3.828, 5.281, 11.839], [7.593, 8.265, 11.802], [6.085, 8.684, 11.482], [0.607, 7.782, 6.383], [2.39, 4.748, 11.478], [0.201, 0.11, 6.504], [9.032, 8.917, 11.558], [6.324, 5.109, 12.3], [10.368, 2.168, 12.556], [8.721, 0.267, 15.672], [4.039, 0.281, 10.595], [1.792, 2.91, 7.842], [9.182, 0.542, 6.193], [5.252, 5.826, 11.326], [7.605, 2.172, 9.674], [9.522, 5.233, 7.603], [7.902, 3.783, 9.385], [1.52, 1.857, 10.383], [10.381, 8.952, 8.939], [7.81, 1.194, 6.689], [5.103, 0.162, 6.726], [3.623, 8.076, 7.272], [10.387, 3.565, 9.442], [8.71, 1.594, 10.684], [5.194, 0.178, 8.333], [0.514, 9.245, 5.669], [6.644, 5.122, 7.276], [0.252, 3.848, 5.777], [9.777, 5.136, 6.015], [2.158, 0.188, 14.167], [2.063, 3.454, 12.414], [8.309, 4.967, 5.294], [9.858, 4.823, 19.18], [5.467, 8.492, 21.896], [5.468, 5.773, 21.711], [1.97, 7.028, 23.293], [1.969, 5.774, 21.711], [7.282, 7.27, 19.652], [9.259, 6.619, 19.598], [5.465, 1.772, 23.285], [7.375, 1.708, 19.244], [3.715, 0.479, 23.649], [2.058, 2.066, 18.821], [7.216, 9.61, 22.182], [0.217, 4.365, 22.199], [1.964, 3.247, 21.903], [7.729, 1.838, 15.18], [7.213, 2.92, 23.719], [8.964, 1.772, 23.287], [8.966, 3.251, 21.906], [8.578, 3.049, 16.85], [2.184, 6.636, 19.606], [3.403, 4.648, 19.891], [7.216, 8.174, 23.715], [1.96, 0.524, 21.698], [8.971, 5.779, 21.718], [8.963, 0.525, 21.698], [1.969, 8.494, 21.895], [0.41, 0.238, 17.746], [0.214, 2.919, 23.72], [5.465, 0.522, 21.697], [7.687, 4.13, 14.673], [3.716, 4.362, 22.192], [1.854, 0.022, 19.422], [0.142, 9.834, 20.162], [5.588, 0.832, 19.644], [3.718, 8.176, 23.714], [4.036, 8.774, 18.047], [3.858, 5.235, 16.081], [9.722, 9.306, 16.49], [7.198, 9.865, 20.164], [0.432, 7.141, 20.336], [5.467, 7.026, 23.294], [6.028, 7.658, 17.61], [2.625, 6.129, 14.73], [3.797, 10.119, 20.02], [7.213, 0.478, 23.654], [3.72, 5.731, 23.666], [5.868, 1.576, 15.35], [10.297, 5.164, 15.872], [4.184, 7.294, 19.55], [3.718, 9.611, 22.178], [7.127, 4.513, 20.0], [4.939, 5.156, 17.752], [7.218, 5.731, 23.672], [5.806, 6.215, 15.153], [8.968, 8.497, 21.904], [9.885, 2.144, 19.463], [8.503, 3.376, 18.912], [5.467, 3.246, 21.9], [0.225, 5.732, 23.675], [1.963, 1.772, 23.286], [3.06, 0.039, 17.447], [5.711, 5.936, 19.412], [9.03, 0.391, 19.547], [8.201, 8.033, 15.678], [0.218, 9.613, 22.18], [0.212, 0.478, 23.655], [8.97, 7.029, 23.3], [1.884, 1.378, 16.758], [7.216, 4.365, 22.197], [7.712, 5.625, 17.126], [3.714, 2.92, 23.715], [0.222, 8.175, 23.714], [9.863, 7.358, 17.804], [2.131, 8.549, 18.798], [4.583, 2.197, 14.363], [2.459, 7.811, 15.12], [1.955, 5.933, 17.729], [3.326, 3.348, 18.668], [6.999, 8.815, 18.702], [6.181, 4.865, 13.999], [0.511, 6.45, 16.834], [2.956, 3.442, 16.891], [5.68, 9.982, 18.178], [6.183, 1.861, 10.429], [3.087, 1.358, 14.927], [0.838, 7.942, 15.825], [8.688, 4.638, 16.035], [2.77, 9.182, 14.087], [6.948, 7.015, 16.247], [3.708, 7.734, 16.372], [7.887, 1.791, 13.233], [4.754, 2.443, 18.97], [8.498, 9.529, 18.094], [4.725, 3.978, 14.663]]}, "structure_after_r2SCAN": {"cell_angstrom": [10.5, 10.5, 29.0], "elements": "Si O O Si O O O O O O O O O O Si O O O O Si O Si O Si O O O Si O O Si O Si Si O O O O O Si O O Si Si Si Si Si O O O O O O Si Si O O O Si Si Si Si O O O O O O Si Si O O O O O Hf O O Hf Hf O O O Hf Hf O Hf O Hf O O Hf O O O O O O O O O O Hf Hf O Hf O Hf Hf Hf O O Hf O O O O O O O O Hf O O O O O O Hf O O Hf O Hf Hf O Hf O Hf Hf Hf O O O O O Al Ge O Ge Al Al Al O O O O O Ge O Ge O O O O O", "tags": "0110000011001011011111110101001001100110111010111110011011000011000001101222211212122212221112222212212111211111211122111211212112221111222121221111111111111111111111", "positions_angstrom": [[5.218, 5.362, 8.044], [1.348, 5.901, 11.54], [5.209, 7.354, 11.825], [4.324, 3.213, 6.156], [1.137, 1.319, 5.971], [6.629, 0.207, 6.174], [0.399, 10.289, 8.126], [4.559, 6.758, 7.486], [2.498, 4.237, 9.919], [2.083, 0.693, 12.593], [2.836, 3.386, 5.514], [2.194, 7.564, 6.701], [0.894, 8.001, 9.849], [7.838, 1.337, 8.291], [1.462, 3.13, 9.364], [9.569, 5.982, 10.097], [4.456, 1.588, 6.284], [9.173, 9.253, 9.955], [5.995, 10.101, 12.136], [9.083, 1.293, 12.204], [5.402, 5.545, 9.673], [4.516, 9.742, 9.419], [4.822, 1.9, 12.652], [5.321, 0.962, 11.475], [0.028, 6.51, 5.553], [9.32, 10.198, 12.411], [10.154, 7.907, 7.706], [0.262, 6.844, 10.831], [5.563, 3.87, 5.28], [4.366, 4.037, 7.578], [1.422, 2.022, 11.965], [4.326, 9.26, 6.333], [7.028, 4.199, 5.981], [9.303, 4.695, 9.124], [10.101, 7.733, 12.016], [3.38, 8.829, 8.698], [7.637, 2.713, 6.19], [5.768, 8.819, 9.883], [1.117, 0.201, 15.151], [1.472, 2.885, 6.25], [3.891, 5.236, 11.86], [7.628, 8.176, 11.75], [6.126, 8.627, 11.447], [0.607, 7.782, 6.383], [2.453, 4.728, 11.464], [0.201, 0.11, 6.504], [9.054, 8.872, 11.552], [6.42, 5.08, 12.209], [10.436, 2.088, 12.592], [8.923, 0.336, 15.574], [4.099, 0.261, 10.607], [1.792, 2.91, 7.842], [9.182, 0.542, 6.193], [5.294, 5.794, 11.304], [7.674, 2.164, 9.677], [9.522, 5.233, 7.603], [7.96, 3.775, 9.4], [1.524, 1.847, 10.359], [10.381, 8.952, 8.939], [7.81, 1.194, 6.689], [5.103, 0.162, 6.726], [3.623, 8.076, 7.272], [10.465, 3.658, 9.494], [8.817, 1.591, 10.655], [5.194, 0.178, 8.333], [0.514, 9.245, 5.669], [6.644, 5.122, 7.276], [0.252, 3.848, 5.777], [9.777, 5.136, 6.015], [2.334, 0.174, 14.075], [2.087, 3.441, 12.395], [8.309, 4.967, 5.294], [10.056, 4.868, 19.126], [5.64, 8.578, 21.765], [5.641, 5.859, 21.581], [2.143, 7.113, 23.162], [2.142, 5.86, 21.581], [7.474, 7.348, 19.518], [9.452, 6.678, 19.475], [5.638, 1.858, 23.154], [7.546, 1.776, 19.099], [3.888, 0.565, 23.519], [2.209, 2.083, 18.697], [7.389, 9.696, 22.051], [0.39, 4.451, 22.068], [2.137, 3.333, 21.772], [7.866, 1.872, 15.128], [7.387, 3.005, 23.588], [9.137, 1.858, 23.157], [9.14, 3.336, 21.776], [8.781, 3.1, 16.741], [2.357, 6.67, 19.46], [3.52, 4.683, 19.758], [7.389, 8.26, 23.584], [2.133, 0.609, 21.567], [9.144, 5.864, 21.587], [9.137, 0.611, 21.568], [2.142, 8.58, 21.764], [0.592, 0.264, 17.634], [0.388, 3.004, 23.59], [5.638, 0.607, 21.567], [7.855, 4.141, 14.56], [3.89, 4.448, 22.061], [2.032, 0.036, 19.293], [0.309, 9.897, 20.037], [5.767, 0.88, 19.511], [3.891, 8.261, 23.583], [4.227, 8.81, 17.91], [4.025, 5.253, 15.989], [9.921, 9.343, 16.339], [7.384, 9.924, 20.025], [0.616, 7.218, 20.198], [5.641, 7.112, 23.163], [6.232, 7.703, 17.468], [2.826, 6.132, 14.594], [3.982, 10.164, 19.894], [7.387, 0.563, 23.524], [3.893, 5.816, 23.536], [6.015, 1.579, 15.367], [10.471, 5.193, 15.724], [4.363, 7.325, 19.417], [3.891, 9.696, 22.047], [7.313, 4.588, 19.874], [5.123, 5.207, 17.632], [7.391, 5.817, 23.541], [5.997, 6.241, 15.025], [9.141, 8.582, 21.773], [10.061, 2.199, 19.331], [8.694, 3.434, 18.796], [5.64, 3.332, 21.769], [0.398, 5.817, 23.544], [2.137, 1.858, 23.155], [3.245, 0.064, 17.334], [5.922, 6.008, 19.266], [9.208, 0.45, 19.401], [8.39, 8.073, 15.522], [0.392, 9.698, 22.049], [0.385, 0.563, 23.524], [9.143, 7.115, 23.169], [2.057, 1.392, 16.646], [7.39, 4.45, 22.066], [7.898, 5.662, 16.99], [3.888, 3.006, 23.584], [0.395, 8.261, 23.583], [10.048, 7.374, 17.666], [2.318, 8.576, 18.661], [4.753, 2.191, 14.343], [2.652, 7.811, 14.98], [2.12, 5.955, 17.586], [3.465, 3.37, 18.558], [7.196, 8.873, 18.553], [6.337, 4.864, 13.911], [0.685, 6.476, 16.689], [3.131, 3.461, 16.779], [5.867, 10.021, 18.058], [6.273, 1.821, 10.443], [3.238, 1.356, 14.844], [1.026, 7.944, 15.673], [8.867, 4.672, 15.896], [2.985, 9.188, 13.968], [7.139, 7.059, 16.097], [3.879, 7.756, 16.252], [7.921, 1.79, 13.178], [4.898, 2.484, 18.877], [8.696, 9.57, 17.95], [4.911, 3.971, 14.604]]}, "run_times": ["melt and quench of 2 cells with the learned potential PET-MAD, 64 runs (166 atoms): 2,075 to 5,449 s each on 4 vCPUs (AMD EPYC, Intel Xeon).", "r²SCAN relaxation, 128 runs (166 atoms): 101 to 726 s each on 16 vCPUs (AMD EPYC, Intel Xeon).", "HSE06 single point, 4 runs (166 atoms): 355 to 490 s each on 16 vCPUs (AMD EPYC)."]}